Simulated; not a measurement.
{"formula": "GaCrO3", "space_group": "C2/c", "property": "Bader charges", "method": {"name": "r²SCAN+U (U = 1 eV on Cr), with Bader's analysis of the density", "program": "our DFT code", "known_error": "In our tests on over 100 crystals, our DFT code's and VASP's mean charges of an element differed by 0.01 e in the median, and by about 0.3 e at most, in perchlorates, where our DFT code's match a calculation with all the electrons."}, "notes": ["Sites are numbered by element in the order of the structure's list, and are given only where an element's atoms differ by 0.05 e or more.", "A Bader charge is not an oxidation state: in a salt it's usually smaller, and in an alloy it also counts how the atoms share the space.", "Our own script averages the atoms' charges, and gives any maximum of the density on a bond between two like atoms of a non-metal or metalloid to those atoms.", "The remaining notes are on the crystal's structure and ground state.", "In our tests on oxides, the gap in r²SCAN with a U missed measured ones by 0.5 eV on average, and was about as often too wide as too narrow.", "r²SCAN+U can choose the wrong magnetic order, or give one to a crystal that really has none."], "structure": {"cell": {"a": 9.476, "b": 8.717, "c": 5.172, "beta": 99.17}, "sites": [["Ga", "8f", 0.1884, 0.0956, 0.3023], ["Cr", "4e", 0, 0.4114, 0.25], ["Cr", "4e", 0, 0.765, 0.25], ["O", "8f", 0.1108, 0.4103, 0.6178], ["O", "8f", 0.1105, 0.2561, 0.1052], ["O", "8f", 0.1315, 0.0841, 0.6268]], "relaxed_in": "r²SCAN+U (U = 1 eV on Cr)", "starting_structure": "a calculated one from the Alexandria database"}, "values": {"mean_charges_e": {"Ga": 1.94, "Cr": 1.9, "O": -1.28}, "charges_of_unlike_sites_e": {"O1": -1.29, "O2": -1.25, "O3": -1.3}, "mean_basin_volumes_Å3": {"Ga": 8.5, "Cr": 7.7, "O": 12.2}}, "ground_state": {"method": "r²SCAN+U", "program": "our DFT code", "energy_above_hull_meV_per_atom": 1, "magnetic_order": "antiferromagnetic"}, "run_times": {"this_property": ["Our DFT code, r²SCAN+U single point with Bader charges (20 atoms, 196 k-points, spin-polarised): 79 s on 16 vCPUs (AMD EPYC)."]}}